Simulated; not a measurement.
{"material": "amorphous SiO₂/largely crystalline HfO₂ with an oxide layer of 50% Ba and 50% Mg, at 10.9×10¹⁴ cations/cm²", "family": "thinner and thicker dipole layers between amorphous silica and largely crystalline hafnia", "design": {"dopant": "Ba", "codopant": "Mg", "share": 50, "cations": 12}, "added_cations_1e14_per_cm2": {"Ba": 5.44, "Mg": 5.44}, "method": "Learned potentials made this structure. NEP89 quenched the two films, and PET-MAD relaxed them, and then, with every mass set to 25 u, melted the middle of the stack at 5000 K, held it at 3200 K for 4.5 ps, cooled it to 1400 K in 9 ps and then to 100 K, and relaxed it. r²SCAN at 500 eV (PAW, Γ point, dipole correction) then relaxed it for up to 12 steps, towards 0.12 eV/Å. Atoms tagged 0 stayed where the potentials put them, and those tagged 2 moved as one body. The undoped stacks' and crystalline oxides' values were calculated beforehand in the DFT code, with the same PAW files. A threshold shift is the vacuum step of a blank, which is the same stack with a layer of HfO₂, less this stack's. The blank's layer has as many cations as this one. What HSE06 adds to the blank is taken from a blank with eight. No cell was tested for whether bonds still join the silica to the hafnia.", "check_against_measurements": "At this dose the method failed its check. With La, Al and Y, mean shifts from the blank were 0.37 V off, where predicting no shift gives 0.29, though the three came out in the measured order. From the stack with no layer, which wasn't the check's zero, they were 0.20 V off. The measured values were interpolated or scaled from other doses, and the other elements and quantities are unchecked at this one. No measured shift was compared for Ba. Measured with Mg alone, in other stacks: −0.2 V (Ritzenthaler et al., ICICDT 2015) and −0.5 V (Sato et al., VLSI Symposium 2008), both at unknown doses.", "limits": "There is no silicon channel, gate metal or fixed charge, and the layer was put at the interface by hand. The potentials have no explicit long-range electrostatics. PET-MAD's energies favour large dipoles more than r²SCAN's do, so it probably exaggerates differences between layers. The slab's free faces can set its gap. The melt's height is fixed by an assumed volume for each oxide, which the added thickness mostly repeats.", "note": "This is one small glass. Its step scatters from glass to glass by 0.6 to 1.2 V, depending on the layer, so only the mean of many is a prediction. A state's shares are as the DFT code divides it among the atoms, and another division would give other shares.", "zero_of_the_shifts": "The blank only adds HfO₂ to HfO₂, which should shift nothing, yet its vacuum step lies 0.41 ± 0.05 V from that of the stack with no layer, for an unknown cause. So the zero of these shifts is unsure by about that much, and those from the blank were mostly more negative than the measured ones.", "threshold_shift_of_all_cells_V": {"mean": -1.386, "standard_error": 0.094, "cells": 127, "mean_from_the_stack_with_no_layer": -0.976}, "r2SCAN": {"vacuum_step_hafnia_less_silica_eV": -0.124, "slab_gap_eV": 3.933, "highest_filled_state_shares": {"Si": 0.0, "O": 0.95, "Hf": 0.04, "Ba": 0.0, "Mg": 0.0}, "lowest_empty_state_shares": {"Si": 0.1, "O": 0.61, "Hf": 0.06, "Ba": 0.15, "Mg": 0.08}, "threshold_shift_V": -1.399, "largest_force_left_eV_per_angstrom": 0.59, "dopants": {"Ba": {"effective_coordination_number": 5.75, "oxygen_bond_angstrom": 2.724, "share_of_its_oxygens_on_Si": 0.33, "share_of_its_oxygens_on_Hf": 0.7}, "Mg": {"effective_coordination_number": 4.12, "oxygen_bond_angstrom": 2.007, "share_of_its_oxygens_on_Si": 0.61, "share_of_its_oxygens_on_Hf": 0.39}}, "Si_O_Si_bridges": 42, "oxygens_on_one_Si": 12, "O_O_bonds": 0}, "structure_from_the_learned_potentials": {"cell_angstrom": [10.5, 10.5, 30.0], "elements": "Si O O O O O O O O O Si Si O Si O O O O O Si O O Si Si Si O O Si O O O O O Si Si Si Si O O O Si O Si O O Si O Si O O O O O O O Si Si O O Si O Si Si O O Si O O O O O Si Hf Hf O Hf Hf O O O Hf O Hf O O O O O O O O O O O Hf Hf O O O O O O O O O O O Hf O O O Hf O Hf Hf O Hf O O Hf O Hf Hf O O Hf O O Hf O O Hf Hf O Hf O O O Hf O Hf O O Hf O O Ba Mg Ba Mg O Ba Mg O O O O O Ba O Ba O Mg Mg O O Mg Ba", "tags": "010010000000111110100001100110100011110101010110101010110010011000011110111212122212222222211122112221121221121212111212122211122111212111121221111111111111111111111111", "positions_angstrom": [[1.001, 0.464, 6.257], [0.573, 9.182, 10.019], [0.733, 9.462, 5.63], [10.414, 1.648, 5.916], [5.777, 10.321, 14.677], [9.079, 9.995, 8.594], [3.467, 5.588, 7.469], [7.79, 6.24, 5.269], [2.524, 7.428, 5.644], [0.857, 7.606, 7.582], [3.625, 1.691, 6.721], [9.263, 5.832, 5.852], [7.555, 0.949, 12.693], [4.455, 0.764, 14.826], [7.89, 3.573, 12.806], [8.291, 5.935, 13.95], [10.222, 7.939, 12.245], [1.061, 4.887, 7.819], [2.132, 1.961, 11.682], [0.24, 6.236, 8.212], [2.949, 3.075, 7.207], [9.174, 3.035, 7.949], [0.988, 7.881, 5.98], [8.95, 5.72, 10.563], [3.781, 1.927, 11.818], [4.939, 6.402, 5.321], [7.831, 2.153, 5.891], [0.65, 1.33, 11.562], [7.899, 6.707, 11.238], [4.55, 7.909, 7.401], [4.554, 1.361, 10.506], [6.599, 3.22, 7.949], [0.977, 0.293, 7.863], [2.572, 4.368, 8.082], [8.254, 2.193, 11.948], [0.056, 10.393, 9.1], [3.24, 4.719, 11.228], [7.51, 9.108, 10.478], [10.41, 6.859, 5.259], [5.839, 8.084, 12.198], [3.802, 6.824, 6.436], [7.931, 2.462, 10.335], [9.294, 2.764, 6.325], [8.101, 4.859, 9.537], [5.089, 1.95, 6.053], [6.731, 7.754, 10.912], [2.772, 4.269, 9.698], [7.906, 3.385, 8.926], [4.115, 6.018, 11.3], [3.947, 0.714, 7.954], [4.164, 1.303, 13.257], [9.305, 6.053, 7.476], [0.159, 1.204, 10.04], [6.349, 5.993, 7.431], [4.152, 3.519, 11.893], [9.035, 4.656, 13.341], [7.565, 9.588, 8.925], [6.233, 4.165, 5.494], [10.336, 6.321, 9.808], [6.339, 5.727, 5.824], [6.504, 0.295, 8.699], [4.866, 0.284, 9.255], [0.82, 8.936, 11.618], [2.498, 0.951, 5.809], [7.126, 8.416, 7.906], [6.422, 2.822, 6.362], [9.533, 4.225, 5.599], [9.727, 5.082, 11.832], [5.824, 7.115, 9.728], [1.931, 4.935, 12.217], [4.485, 9.38, 9.864], [5.906, 7.376, 8.136], [1.976, 2.886, 20.57], [8.694, 2.958, 20.551], [2.04, 3.935, 15.736], [8.815, 7.026, 24.312], [5.286, 8.205, 20.545], [1.811, 8.28, 22.728], [3.605, 9.392, 21.045], [1.814, 0.306, 22.922], [3.564, 9.693, 23.211], [5.314, 8.281, 22.73], [7.01, 5.538, 19.495], [0.067, 5.876, 24.736], [3.564, 3.07, 24.683], [8.814, 5.554, 22.926], [0.064, 8.316, 24.684], [5.312, 3.03, 22.726], [7.06, 3.068, 24.682], [7.063, 8.319, 24.687], [3.565, 0.63, 24.736], [3.388, 6.963, 20.531], [3.71, 1.752, 20.493], [8.655, 9.341, 18.967], [3.564, 4.441, 23.211], [0.064, 9.691, 23.214], [2.201, 4.092, 19.037], [5.446, 6.758, 18.98], [0.065, 3.068, 24.681], [7.063, 0.629, 24.741], [1.814, 3.031, 22.726], [1.621, 9.055, 18.815], [8.258, 3.984, 18.845], [3.565, 5.879, 24.739], [0.031, 3.766, 20.93], [8.813, 8.281, 22.73], [5.316, 0.305, 22.922], [0.026, 10.463, 18.875], [0.165, 6.956, 20.369], [5.313, 5.555, 22.923], [5.71, 9.435, 18.923], [7.064, 9.691, 23.216], [2.963, 6.192, 17.592], [1.816, 7.026, 24.31], [5.325, 2.829, 20.6], [3.368, 6.051, 14.644], [7.197, 0.273, 19.595], [8.813, 0.304, 22.927], [10.255, 4.07, 14.184], [5.315, 1.776, 24.31], [7.029, 9.471, 21.122], [8.814, 1.777, 24.311], [5.314, 7.026, 24.312], [7.062, 5.88, 24.736], [8.18, 9.16, 14.49], [1.586, 5.219, 14.334], [8.998, 1.329, 19.418], [0.065, 0.629, 24.737], [1.815, 1.778, 24.31], [7.112, 6.965, 20.936], [0.015, 9.482, 21.011], [1.77, 8.227, 20.62], [7.063, 4.442, 23.211], [1.262, 1.412, 19.443], [0.065, 4.442, 23.211], [3.688, 4.243, 21.115], [5.966, 1.681, 18.659], [7.064, 4.255, 21.109], [8.899, 7.96, 20.513], [1.817, 5.556, 22.92], [6.285, 2.876, 16.97], [3.56, 8.32, 24.682], [8.813, 3.03, 22.728], [3.714, 5.47, 19.271], [7.751, 2.043, 16.037], [0.197, 0.022, 16.955], [0.766, 1.717, 15.266], [0.882, 6.427, 11.605], [5.651, 5.371, 13.547], [3.987, 7.94, 11.037], [9.904, 2.1, 12.248], [7.124, 8.182, 17.004], [7.658, 0.598, 14.818], [3.123, 0.075, 15.41], [4.841, 1.943, 15.914], [0.506, 6.797, 14.87], [7.009, 1.7, 21.014], [0.797, 10.397, 12.346], [0.1, 5.262, 18.234], [2.151, 8.029, 11.67], [2.141, 8.276, 16.195], [5.659, 4.603, 16.201], [3.708, 4.962, 16.249], [9.359, 7.642, 13.997], [5.356, 4.179, 19.005], [8.439, 6.732, 18.728], [6.756, 9.6, 13.087], [3.574, 0.419, 18.377]]}, "structure_after_r2SCAN": {"cell_angstrom": [10.5, 10.5, 30.0], "elements": "Si O O O O O O O O O Si Si O Si O O O O O Si O O Si Si Si O O Si O O O O O Si Si Si Si O O O Si O Si O O Si O Si O O O O O O O Si Si O O Si O Si Si O O Si O O O O O Si Hf Hf O Hf Hf O O O Hf O Hf O O O O O O O O O O O Hf Hf O O O O O O O O O O O Hf O O O Hf O Hf Hf O Hf O O Hf O Hf Hf O O Hf O O Hf O O Hf Hf O Hf O O O Hf O Hf O O Hf O O Ba Mg Ba Mg O Ba Mg O O O O O Ba O Ba O Mg Mg O O Mg Ba", "tags": "010010000000111110100001100110100011110101010110101010110010011000011110111212122212222222211122112221121221121212111212122211122111212111121221111111111111111111111111", "positions_angstrom": [[1.001, 0.464, 6.257], [0.73, 9.261, 9.967], [0.733, 9.462, 5.63], [10.414, 1.648, 5.916], [5.8, 10.29, 14.432], [9.079, 9.995, 8.594], [3.467, 5.588, 7.469], [7.79, 6.24, 5.269], [2.524, 7.428, 5.644], [0.857, 7.606, 7.582], [3.625, 1.691, 6.721], [9.263, 5.832, 5.852], [7.68, 0.93, 12.577], [4.502, 0.76, 14.591], [7.918, 3.603, 12.779], [8.316, 5.93, 14.043], [10.12, 8.127, 12.066], [1.061, 4.887, 7.819], [2.166, 2.011, 11.48], [0.24, 6.236, 8.212], [2.949, 3.075, 7.207], [9.174, 3.035, 7.949], [0.988, 7.881, 5.98], [9.025, 5.726, 10.596], [3.807, 2.002, 11.664], [4.939, 6.402, 5.321], [7.831, 2.153, 5.891], [0.66, 1.442, 11.454], [7.908, 6.687, 11.24], [4.55, 7.909, 7.401], [4.623, 1.474, 10.377], [6.599, 3.22, 7.949], [0.977, 0.293, 7.863], [2.572, 4.368, 8.082], [8.306, 2.238, 11.906], [0.054, 10.413, 9.086], [3.209, 4.734, 11.13], [7.478, 9.088, 10.474], [10.41, 6.859, 5.259], [5.81, 8.017, 12.157], [3.802, 6.824, 6.436], [7.908, 2.458, 10.31], [9.294, 2.764, 6.325], [8.171, 4.837, 9.58], [5.089, 1.95, 6.053], [6.724, 7.705, 10.882], [2.812, 4.178, 9.646], [7.906, 3.385, 8.926], [3.943, 6.114, 11.154], [3.947, 0.714, 7.954], [4.195, 1.282, 13.034], [9.305, 6.053, 7.476], [0.06, 1.255, 9.977], [6.349, 5.993, 7.431], [4.182, 3.592, 11.818], [9.058, 4.653, 13.412], [7.565, 9.588, 8.925], [6.233, 4.165, 5.494], [10.368, 6.328, 9.816], [6.339, 5.727, 5.824], [6.504, 0.295, 8.699], [4.886, 0.304, 9.233], [0.823, 9.058, 11.581], [2.498, 0.951, 5.809], [7.126, 8.416, 7.906], [6.422, 2.822, 6.362], [9.533, 4.225, 5.599], [9.753, 5.168, 11.933], [5.833, 7.065, 9.706], [1.862, 4.825, 12.049], [4.519, 9.421, 9.898], [5.906, 7.376, 8.136], [2.053, 2.511, 19.988], [8.753, 2.599, 19.982], [2.197, 3.512, 15.396], [8.922, 6.687, 23.736], [5.38, 7.896, 19.997], [1.918, 7.942, 22.152], [3.718, 9.071, 20.463], [1.922, -0.033, 22.347], [3.671, 9.354, 22.636], [5.421, 7.942, 22.154], [7.058, 5.236, 18.964], [0.174, 5.538, 24.16], [3.671, 2.731, 24.107], [8.921, 5.215, 22.35], [0.171, 7.977, 24.109], [5.419, 2.691, 22.151], [7.167, 2.73, 24.106], [7.17, 7.98, 24.112], [3.672, 0.29, 24.16], [3.478, 6.625, 20.054], [3.787, 1.407, 19.989], [8.759, 8.972, 18.424], [3.671, 4.102, 22.636], [0.171, 9.352, 22.638], [2.305, 3.726, 18.485], [5.494, 6.434, 18.471], [0.172, 2.729, 24.105], [7.17, 0.29, 24.165], [1.922, 2.692, 22.151], [1.774, 8.736, 18.267], [8.151, 3.568, 18.213], [3.672, 5.54, 24.163], [0.1, 3.407, 20.296], [8.92, 7.942, 22.154], [5.423, -0.034, 22.346], [0.136, 10.07, 18.331], [0.284, 6.613, 19.785], [5.42, 5.216, 22.347], [5.842, 9.086, 18.356], [7.171, 9.352, 22.64], [2.975, 5.843, 17.114], [1.923, 6.687, 23.734], [5.416, 2.461, 20.056], [3.469, 5.725, 14.373], [7.316, -0.072, 19.04], [8.92, -0.034, 22.351], [10.221, 3.998, 14.287], [5.422, 1.437, 23.734], [7.14, 9.124, 20.555], [8.921, 1.438, 23.736], [5.42, 6.687, 23.736], [7.169, 5.541, 24.16], [8.125, 9.033, 14.272], [1.707, 4.877, 14.106], [9.122, 0.982, 18.858], [0.172, 0.29, 24.161], [1.922, 1.439, 23.734], [7.211, 6.623, 20.389], [0.127, 9.139, 20.424], [1.88, 7.883, 20.063], [7.17, 4.103, 22.636], [1.358, 1.094, 18.752], [0.172, 4.103, 22.635], [3.766, 3.895, 20.552], [6.076, 1.373, 18.179], [7.162, 3.914, 20.535], [9.0, 7.608, 19.96], [1.924, 5.217, 22.344], [6.577, 2.76, 16.676], [3.667, 7.981, 24.106], [8.92, 2.691, 22.152], [3.766, 5.15, 18.786], [8.033, 1.893, 15.745], [0.173, -0.612, 16.383], [0.704, 1.47, 15.127], [0.886, 6.574, 12.008], [5.758, 5.367, 13.31], [3.945, 8.038, 11.101], [9.964, 2.263, 12.16], [7.153, 7.721, 16.452], [7.723, 0.432, 14.645], [3.18, 0.01, 15.132], [4.94, 1.971, 15.6], [0.67, 6.627, 14.123], [7.13, 1.339, 20.48], [0.768, 10.536, 12.282], [0.193, 4.859, 17.716], [2.155, 8.196, 11.863], [2.235, 8.07, 15.706], [5.951, 4.517, 15.874], [3.895, 4.473, 15.897], [9.358, 7.634, 13.783], [5.394, 3.856, 18.484], [8.554, 6.343, 18.202], [6.782, 9.605, 12.854], [3.727, 0.097, 17.883]]}, "run_times": ["melt and quench of 2 cells with the learned potential PET-MAD, 64 runs (168 atoms): 2,081 to 5,093 s each on 4 vCPUs (AMD EPYC, Intel Xeon).", "r²SCAN relaxation, 127 runs (168 atoms): 87 to 958 s each on 16 vCPUs (AMD EPYC, Intel Xeon).", "HSE06 single point, 4 runs (168 atoms): 447 to 773 s each on 16 vCPUs (AMD EPYC, Intel Xeon)."]}